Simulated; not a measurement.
{"material": "amorphous C₄₆H₃₂Si₁₂B₁₀ at 2.359 g/cm³", "nominal_atomic_percent": {"B": 10.0, "C": 46.0, "H": 32.0, "Si": 12.0}, "how_its_cells_were_made": "Learned potentials (NEPs) cooled 6 melts of about 129 atoms (starting temperature 3800 to 4000 K) at 8.5 to 560 K/ps, at the stated density. Of several coolings of each, the amorphous one of lowest energy was annealed by the learned potential PET-MAD. The amorphous ones were 6 from the NEP fitted to PBEsol. VASP, in r²SCAN+rVV10 without spin, then relaxed each glass's atoms at 0 K. Springs hindered gas molecules from forming while it was hot. The density is an input. So fast a quench leaves far more dangling bonds than a real film has, and the composition may really crystallise or unmix.", "cell": "Number 1 of 6. One cell's values scatter about the glass's.", "atoms_in_the_cell": {"B": 13, "C": 59, "H": 41, "Si": 15}, "structure": {"method": "A learned potential's quench, last relaxed in r²SCAN+rVV10 by our DFT code.", "cubic_cell_side_angstrom": 9.738, "positions_angstrom": {"B": [[4.65, 6.08, 9.5], [2.77, 2.97, 8.78], [3.37, 0.4, 2.79], [5.49, 1.45, 5.54], [6.14, 9.02, 4.45], [7.74, 9.48, 0.11], [6.74, 4.33, 0.81], [3.18, 5.22, 8.28], [3.81, 4.92, 3.74], [4.17, 4.58, 0.89], [4.99, 2.53, 2.3], [8.08, 1.07, 4.49], [2.48, 1.13, 7.86]], "C": [[0.47, 0.09, 5.59], [2.25, 2.28, 1.73], [7.61, 3.66, 9.34], [2.52, 9.53, 7.1], [3.66, 1.68, 1.92], [3.52, 7.42, 6.3], [3.36, 5.18, 2.29], [5.45, 3.53, 1.18], [4.32, 9.25, 0.37], [2.85, 0.33, 4.32], [8.04, 9.01, 6.32], [1.12, 8.99, 6.64], [2.46, 9.14, 1.86], [7.52, 4.86, 7.08], [4.39, 4.94, 7.31], [7.06, 6.7, 0.43], [9.49, 7.42, 0.65], [9.28, 7.21, 2.19], [0.74, 7.04, 3.05], [1.41, 0.12, 1.0], [1.34, 0.54, 4.43], [2.25, 2.62, 7.31], [6.37, 0.93, 4.41], [2.91, 1.52, 9.29], [3.47, 8.4, 7.49], [6.02, 6.72, 9.24], [6.65, 2.74, 8.54], [8.77, 5.73, 1.8], [6.51, 8.29, 3.01], [6.35, 7.77, 8.22], [8.65, 8.4, 7.56], [7.26, 5.7, 1.46], [1.92, 5.99, 7.78], [5.11, 5.61, 4.34], [4.02, 1.06, 0.42], [1.71, 1.51, 0.53], [8.05, 7.76, 0.23], [9.15, 4.67, 2.8], [6.48, 7.22, 6.66], [7.64, 8.44, 8.67], [2.2, 6.63, 6.39], [8.62, 0.7, 2.96], [8.49, 2.57, 5.04], [9.73, 5.92, 0.52], [6.67, 0.65, 0.82], [5.25, 2.88, 5.94], [7.58, 6.31, 6.99], [1.15, 7.59, 5.97], [3.38, 8.32, 1.06], [6.89, 8.45, 5.82], [0.23, 9.07, 7.87], [8.85, 0.15, 5.52], [8.86, 6.9, 7.29], [8.51, 4.25, 8.13], [8.45, 2.81, 0.59], [6.15, 2.07, 3.25], [2.88, 3.94, 4.58], [3.04, 4.29, 9.51], [9.58, 6.82, 5.91]], "H": [[1.63, 6.74, 2.5], [4.57, 9.63, 2.88], [2.04, 4.49, 0.19], [0.52, 0.21, 1.61], [1.62, 2.1, 2.59], [7.49, 6.16, 3.97], [7.8, 4.53, 6.06], [1.93, 8.51, 2.52], [1.82, 4.2, 4.5], [8.32, 2.52, 6.11], [2.96, 2.97, 4.08], [0.82, 1.96, 0.1], [9.55, 2.83, 4.91], [9.32, 3.36, 0.93], [5.4, 0.62, 7.92], [2.25, 3.34, 1.57], [1.16, 1.61, 4.29], [1.0, 5.75, 0.93], [2.19, 5.85, 5.63], [0.92, 0.07, 3.56], [2.3, 4.99, 2.16], [7.91, 3.4, 4.64], [0.59, 6.29, 3.81], [9.62, 1.07, 2.81], [1.33, 2.95, 6.82], [8.96, 3.35, 7.7], [0.03, 0.41, 8.0], [7.19, 1.99, 7.95], [8.85, 0.19, 0.11], [5.52, 3.43, 5.05], [6.5, 3.01, 3.68], [8.9, 7.19, 5.14], [8.47, 3.83, 2.76], [8.8, 1.95, 0.01], [3.41, 7.5, 3.58], [0.06, 5.78, 5.68], [0.93, 7.96, 3.57], [5.85, 4.83, 4.58], [1.43, 7.82, 4.96], [9.07, 5.04, 3.82], [0.42, 4.28, 2.66]], "Si": [[5.62, 9.24, 1.74], [4.98, 9.0, 8.35], [4.92, 6.28, 6.11], [3.71, 0.61, 5.84], [6.3, 6.45, 3.07], [5.6, 1.97, 0.07], [5.91, 3.87, 7.33], [3.54, 3.57, 6.26], [0.09, 5.63, 8.4], [7.54, 1.75, 1.96], [0.94, 8.56, 9.52], [8.18, 8.7, 2.45], [3.95, 8.36, 4.66], [2.86, 7.28, 8.91], [4.19, 6.67, 1.67]]}}, "density": {"method": "It's an input.", "g_per_cm3": 2.36}, "pressure": {"method": "The static pressure at that density, in r²SCAN+rVV10 by our DFT code.", "known_error": "It was within 1.5 GPa of VASP's in 19 films. It depends on the quench, and isn't a prediction of a deposited film's stress.", "gpa": 8.6}, "thermal_conductivity": {"method": "Calculated by the harmonic theory of Allen and Feldman, in r²SCAN+rVV10 without spin, by our plane-wave PAW DFT code. That relaxed the cell's atoms again at its volume, to 0.003 eV/Å, and found its force constants by perturbation theory, at 500 eV and the k-point (¼, ¼, ¼). They were interpolated to 4×4×4 wavevectors, with the long-ranged forces of the Born charges. A mode's diffusivity sums its couplings to the others by the heat flux, and we gave that sum's delta function a Gaussian's standard deviation of 2.2 meV, which is four spacings of the lower half of the modes. The modes have Bose–Einstein statistics, and the structure is frozen at every temperature. Anharmonicity, the long free paths of sound waves, any electrons' heat and a film's interfaces are left out.", "known_error": "It failed its check, and can read far too low. For 17 films of silicon nitride, silicon and carbon at room temperature, it gave a median 0.7 of the measured value, and 0.4 to 1.0 for eight in ten. It told them apart no better than one constant does. Hydrogenated silicon came out at a third of the measured value, and a bulk diamond-like carbon at under a tenth. Three carbon films read 0.8 to 1.5 at room temperature, and 0.4 to 0.9 at 100 K.", "cautions": ["Some of these results are doubtful; see the notes after them."], "at_300_k_w_per_m_k": 1.07, "along_x_y_and_z_at_300_k_w_per_m_k": [1.03, 1.03, 1.15], "by_temperature_w_per_m_k": {"100 K": 0.37, "150 K": 0.6, "200 K": 0.793, "250 K": 0.948, "300 K": 1.07, "400 K": 1.24, "500 K": 1.35, "600 K": 1.42}, "notes_on_the_results": {"cautions": ["In this cell, halving or doubling the Gaussian changes the value at 100 K by 17%."]}}, "dielectric_response": {"method": "Perturbation theory in r²SCAN+rVV10 by our DFT code, on a shifted 2×2×2 mesh, with the ions' part from the harmonic modes at Γ. One soft mode can dominate that part in a cell.", "known_error": "These weren't checked against measurements, and defect levels in a quenched cell's gap can inflate them. In 16 cells the electronic constant was a median 7% above that of a method in VASP, and the static one 11%.", "electronic_dielectric_constant": 7.24, "static_dielectric_constant": 10.1, "mean_born_charges_e": {"B": 1.26, "C": -0.81, "H": -0.05, "Si": 2.21}}, "run_times": ["r²SCAN+rVV10 relaxation, perturbation theory with a field and Allen–Feldman sums in our DFT code (128 atoms): 564 s on 16 vCPUs (AMD EPYC)."]}